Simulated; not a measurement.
{"material": "bilayer NiPS₃", "family": "van der Waals bilayers", "design": {"layer": "NiPS3"}, "joint": "bilayer NiPS₃", "method": "Two layers in vacuum, at 0 K, with their atoms and lattice relaxed in r²SCAN+rVV10 (PAW, 500 eV, and 700 eV for the lattice). They are also pressed up to 1.2 Å closer and relaxed again, and the lower minimum is kept. Stiffnesses are those between the layers' centres of mass, with each plane of atoms free to move as a whole, and that for shear is the mean of two directions. The parted layers keep the joint's lattice. Where a crystal has two unlike gaps that alternate, only one is calculated. What is given for one layer is the bottom one's, and the top one may differ. A gap under 0.05 eV is given as 0. None is given unless r²SCAN+rVV10's runs agree in each atom's moment and in the direct gap at the zone's centre, and HSE06 keeps the atoms' spins. The starting order of the spins was picked from collinear starts in one layer, in its own cell and three cells of twice the area, by single points in r²SCAN+rVV10. It needn't be the lowest, or the real crystal's. Another order replaces parallel spins, and a larger cell the layer's own, only if it is over 10 meV lower for each magnetic atom. No other spin state of the atoms, noncollinear order, order between the layers, stacking or charge-density wave is sought. The band gaps weren't checked against measurements.", "check_against_measurements": {"summary": "Against the shear modes of few-layer graphene, hBN and 18 stacks of chalcogenides, measured by Raman scattering or pump and probe, the mean shear stiffness was 38% off in a change between two of them, and it met the check's bar only without Bi₂Te₃ (Zhao et al., 2014), which had been set aside beforehand. It was too low in every case, and by 26 to 62% in the tellurides, among them MnBi₂Te₄ (Bartram et al., 2022), the only magnet or ternary, and one crystal's softer direction was threefold off (Froehlicher et al., 2017). Against breathing modes the normal stiffness was too low in 17 of 20 crystals, and most of its error is from Bi₂Te₃ and MnBi₂Te₄, whose measurements others contradict. The gap was 0.15 Å wider on average than 26 bulk crystals' (Crystallography Open Database), or 0.08 Å without the four whose outermost atoms are pnictogens. The work of separation missed its bar, and at 0.19 J/m² off in a change did no better than predicting none.", "properties": {"shear stiffness": {"bar": "met", "least_change_taken_as_resolved": "40%"}, "normal stiffness": {"bar": "missed, with an error in a change of 76% on all 20 crystals, against a bar of 28%, and 104% for predicting no change", "least_change_taken_as_resolved": "80%"}, "gap between the layers": {"bar": "missed, with an error in a change of 0.33 Å, against a bar of 0.15, and 0.64 for predicting no change", "least_change_taken_as_resolved": "0.35 Å"}}, "failed": {"work of separation": "an error in a change of 0.19 J/m², against a bar of 0.10 and 0.19 for predicting no change"}}, "caution": "Some of these results are doubtful; see the notes after them.", "start": "The layers began as they lie in a library's structure of the crystal, which a learned potential had relaxed, or had left as listed if it hardly moved it. Their gap began at 3.58 Å. Once relaxed, they were pressed 1.2 Å closer and relaxed again, which led to the same energy, within 0.002 J/m².", "spins": "Each layer of the joint began with 1 of its 2 magnetic atoms reversed. In the relaxed bilayer the magnetic atoms' moments, by Hirshfeld's division, have sizes of 1.37 μB on Ni. The cell's net moment is 0.00 μB.", "k_mesh": [11, 11], "values": {"normal_stiffness_GPa_per_nm": 58.0, "breathing_mode_per_cm": 39.3, "breathing_mode_share_of_rigid_motion": 1.0, "shear_stiffness_GPa_per_nm": 13.5, "shear_modes_per_cm": [18.2, 19.7], "gap_between_outermost_nuclei_angstrom": 3.311, "nearest_atoms": "S–P", "nearest_distance_angstrom": 3.75, "work_of_separation_J_per_m2": 0.277, "rigid_pull_angstrom_and_J_per_m2": [[-0.357, 0.0581], [-0.177, 0.0116], [0.003, 0.0], [0.183, 0.0084], [0.363, 0.0272], [0.543, 0.0506], [0.723, 0.0751], [0.903, 0.0985], [1.083, 0.12]], "one_layer_as_it_lies_in_the_joint": {"method": "HSE06 without spin–orbit coupling", "band_gap_eV": 3.17}, "bilayer": {"method": "HSE06 without spin–orbit coupling", "band_gap_eV": 3.05}}, "structure_before_relaxing": {"lattice_angstrom": [[5.8651, 0.0, 0.0], [-2.9311, 5.0801, 0.0], [0.0, 0.0, 25.92]], "symbols": ["Ni", "Ni", "S", "S", "S", "S", "S", "S", "P", "P", "Ni", "Ni", "S", "S", "S", "S", "S", "S", "P", "P"], "positions_angstrom": [[2.925, 1.698, 9.624], [0.009, 3.382, 9.624], [-0.997, 1.743, 8.107], [3.931, 3.337, 11.141], [0.996, 1.725, 11.171], [1.938, 3.355, 8.076], [2.008, 0.007, 8.107], [0.926, 5.073, 11.141], [0.003, 0.005, 8.533], [2.931, 5.075, 10.715], [3.897, 3.381, 16.296], [0.981, 5.065, 16.296], [-0.025, 3.426, 14.779], [-0.962, 5.02, 17.813], [1.968, 3.408, 17.844], [2.91, 5.038, 14.749], [2.98, 1.69, 14.779], [4.829, 1.676, 17.813], [0.975, 1.688, 15.205], [0.969, 1.678, 17.387]], "layer": [0, 0, 0, 0, 0, 0, 0, 0, 0, 0, 1, 1, 1, 1, 1, 1, 1, 1, 1, 1], "starting_moments_muB": [1.5, -1.5, 0.0, 0.0, 0.0, 0.0, 0.0, 0.0, 0.0, 0.0, 1.5, -1.5, 0.0, 0.0, 0.0, 0.0, 0.0, 0.0, 0.0, 0.0]}, "structure": {"lattice_angstrom": [[5.8093, -0.0016, 0.0], [-2.9046, 5.031, 0.0], [0.0, 0.0, 25.92]], "symbols": ["Ni", "Ni", "S", "S", "S", "S", "S", "S", "P", "P", "Ni", "Ni", "S", "S", "S", "S", "S", "S", "P", "P"], "positions_angstrom": [[2.904, 1.672, 9.771], [-0.003, 3.35, 9.771], [-0.993, 1.715, 8.244], [3.895, 3.301, 11.301], [0.989, 1.713, 11.303], [1.911, 3.31, 8.242], [1.982, -0.003, 8.244], [0.913, 5.023, 11.301], [-0.002, -0.003, 8.697], [2.899, 5.02, 10.86], [3.87, 3.345, 16.146], [0.963, 5.024, 16.146], [-0.028, 3.394, 14.616], [-0.949, 4.982, 17.673], [1.956, 3.386, 17.675], [2.878, 4.983, 14.614], [2.954, 1.672, 14.616], [4.79, 1.667, 17.673], [0.968, 1.675, 15.057], [0.964, 1.669, 17.22]], "layer": [0, 0, 0, 0, 0, 0, 0, 0, 0, 0, 1, 1, 1, 1, 1, 1, 1, 1, 1, 1], "moments_muB": [1.37, -1.37, 0.0, 0.0, 0.0, 0.0, 0.0, 0.0, 0.0, 0.0, 1.37, -1.37, 0.0, 0.0, 0.0, 0.0, 0.0, 0.0, 0.0, 0.0]}, "notes_on_the_results": {"warnings": ["The band gaps are those of this static order of the spins, and the bilayer's can depend strongly on the order between its layers. r²SCAN and HSE06 can give ordered moments, and with them a gap, to a crystal that is really a metal."]}, "run_times": ["r²SCAN+rVV10 relaxation of the lattice in the DFT code, 2 runs (20 atoms): 282 to 645 s each on 32 vCPUs (Intel Xeon).", "r²SCAN+rVV10 relaxation, 3 runs (10 to 20 atoms): 39 to 137 s each on 32 vCPUs (AMD EPYC, Intel Xeon).", "r²SCAN+rVV10 single points, 66 runs (20 atoms): 25 to 254 s each on 32 vCPUs (AMD EPYC, Intel Xeon).", "r²SCAN+rVV10 and HSE06 band edges (10 atoms): 407 s on 16 vCPUs (Intel Xeon).", "r²SCAN+rVV10 and HSE06 band edges (20 atoms): 173 s on 32 vCPUs (Intel Xeon)."]}